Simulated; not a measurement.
{"formula": "Sc5ZrAl3", "space_group": "P6_3/mcm", "property": "orbital make-up of the electronic states", "method": {"name": "r²SCAN, with Löwdin's projections of the states", "program": "our DFT code", "known_error": "In our tests on 61 crystals, our DFT code and VASP agreed within 0.05 eV on a centre and 1 point on a share nine times in ten, but another choice of orbitals often changes a share by 10 to 60% of itself, and typically moves a centre by 0.1 eV, or by 0.3 for an early metal's d and 0.7 for a metal's p."}, "notes": ["Our DFT code projects the states on free atoms' orbitals, made orthogonal by Löwdin's method, and our own script averages over energy, so counts and shares are approximate.", "A shell's centre is the mean energy of the middle 80% of its filled states, over all its element's atoms, and its marks are the means around their 10% and 90% points. Its count includes its share of the bonds, so a formally empty shell has one too.", "Energies are from the Fermi level, and states are counted down to −17 eV. A shell may have gaps between its marks, so its centre is a mean and needn't be a level. Weight in a distant band can pull a mark far out, and the centre too.", "Densities of states are of both spins, and are converged to about 5%, except beside narrow peaks and in dips. Those at the Fermi level are averaged over about 0.1 eV, so beside a steep edge they take in its tail.", "The rest of the states lies in shells that aren't named, such as most elements' outer s, or in no orbital, as between the atoms. Most metals' empty p shells aren't projected on, so their neighbours' counts and shares take in part of that weight.", "The d shell of Sc is wide enough to take in part of the neighbours' states, so its weight in the filled states and at the Fermi level can be too high.", "The remaining notes are on the crystal's structure and ground state.", "r²SCAN can give a metal moments that are too large, or that the real one lacks, and can choose the wrong order."], "caution": "The crystal's structure or ground state is in some doubt; see the notes after the results.", "values": {"filled_shells": {"Sc 3d": {"electrons_per_atom": 1.8, "centre_eV": -1.33, "lower_mark_eV": -3.7, "upper_mark_eV": -0.2}, "Zr 4d": {"electrons_per_atom": 3.1, "centre_eV": -1.34, "lower_mark_eV": -3.6, "upper_mark_eV": -0.4}, "Al 3p": {"electrons_per_atom": 2.7, "centre_eV": -1.86, "lower_mark_eV": -3.7, "upper_mark_eV": -0.7}}, "states_at_the_fermi_level_per_eV_per_atom": 0.83, "mean_states_per_eV_per_atom_in_ranges_from_the_fermi_level": {"−1.5 to 0 eV": 0.88, "−0.3 to 0 eV": 0.62, "0 to 0.3 eV": 1.07, "0 to 1.5 eV": 0.87}, "shares_at_the_fermi_level_percent": {"Sc 3d": 75, "Zr 4d": 9, "Al 3p": 8, "the rest": 8}, "states_at_the_fermi_level_per_eV_per_atom_of_its_element": {"Sc 3d": 1.12, "Zr 4d": 0.7, "Al 3p": 0.21}}, "structure": {"cell": {"a": 8.466, "c": 6.135}, "sites": [["Sc", "4d", "1/3", "2/3", 0], ["Sc", "6g", 0.3312, 0, 0.25], ["Zr", "2b", 0, 0, 0], ["Al", "6g", 0.6658, 0, 0.25]], "relaxed_in": "r²SCAN", "starting_structure": "a calculated one from the Alexandria database"}, "ground_state": {"method": "r²SCAN", "program": "our DFT code", "energy_above_hull_meV_per_atom": 9, "magnetic_order": "ferrimagnetic"}, "notes_on_the_results": {"notes": ["Within 1.5 eV of the Fermi level the density of states, per eV and atom and averaged over about 0.1 eV, is highest (1.38) at −0.95 eV. It stays above half of that from −1.93 to −0.38 eV, which reaches beyond those 1.5 eV. Within 1.5 eV of the Fermi level it is lowest (0.50) at +1.00 eV.", "The remaining notes are on the crystal's structure and ground state.", "In its magnetic order, a distortion shifts atoms by up to 0.02 Å, which is averaged out in the structure that is given."]}, "run_times": {"this_property": ["Our DFT code, r²SCAN single point with density of states (36 atoms, 90 k-points, 440-point k-mesh for the density of states, spin-polarised): 8.4 min on 16 vCPUs (AMD EPYC)."]}}